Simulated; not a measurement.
{"formula": "SrCuAs", "space_group": "P6_3/mmc", "property": "point defect", "of": {"defect": "interstitial Cu"}, "method": {"name": "DD-RSH-CAM supercell at one k-point, with the atoms held where r²SCAN left them after a search in PBEsol, and corrected for its size", "program": "VASP 6.6.1, with our DFT code for the band gap and the permittivities, our DFT code for the step to the valence-band top, and pydefect 0.10.1 for the correction", "known_error": "This sort of defect wasn't checked systematically, but donors' levels deeper than 0.1 eV were 0.4 eV from measured ones on average, and anion vacancies' 0.2 eV. Any check of this hybrid's levels against measurement, here or in the notes, used r²SCAN's step from the supercell's highest filled level to the valence-band top. None was repeated with the hybrid's own step, which is used here. That step is calculated in our DFT code, and is taken to be the same in VASP."}, "notes": ["Charges from +3 to −1 were calculated, in a supercell of 48 atoms whose images lie 11.2 Å apart. There, at one mean-value k-point, away from Γ, VASP relaxed twelve defect structures with PBEsol, and then, with r²SCAN, the best at each charge that the defect held. A relaxation stops, often at its first step in the second functional, once it is predicted to gain under 4 meV more in the first or 8 meV in the second, and that gain is counted. One that runs out of steps may have up to 50 meV left. The size correction (after Kumagai and Oba) uses a static permittivity of 16.5 to 19.2 by axis.", "Where Cu has a partly filled d or f shell, its levels are less sure, since its structures and spins come from semilocal functionals, and a hybrid too can misplace such a shell.", "Only its likeliest places were calculated, so a lower one may have been missed. Only the nearest neighbours are listed, so longer bonds may be left out."], "caution": "The crystal's structure or ground state is in some doubt; see the notes after the results.", "structure": {"cell": {"a": 4.248, "c": 8.566}, "sites": [["Sr", "2a", 0, 0, 0], ["Cu", "2c", "1/3", "2/3", 0.25], ["As", "2d", "1/3", "2/3", 0.75]], "relaxed_in": "r²SCAN", "starting_structure": "a calculated one from the Materials Project"}, "values": {"host_band_gap_eV": 0.64, "stable_charges": [1, -1], "further_charges_may_be_stable": true, "transition_levels": [{"charges": "+1/-1", "above_valence_band_eV": 0.34, "below_conduction_band_eV": 0.31}]}, "ground_state": {"method": "r²SCAN", "program": "our DFT code", "energy_above_hull_meV_per_atom": 0, "magnetic_order": "none"}, "notes_on_the_results": {"notes": ["VASP then ran DD-RSH-CAM on three of the defect's structures and on the perfect cell, with the atoms held. Those are the states that were stable in r²SCAN or might become so, with any other spin that lay lowest in PBEsol but that neither of the two could hold, and the hybrid hasn't tested any other charge. The valence-band top is the perfect cell's highest level, moved by DD-RSH-CAM's own step from its k-point to the true top, and the gap of 0.6 eV is DD-RSH-CAM's by our DFT code. The step from the perfect cell's highest filled level to the valence-band top is 0.55 eV, by two DD-RSH-CAM runs in our DFT code on r²SCAN's structures: the perfect supercell at its one k-point, and the crystal's own cell on a k-mesh. Having only one k-point shifts that level, usually downwards through the exact exchange, and counting the step from it cancels that error. DD-RSH-CAM's share of exact exchange falls from 100% at short range to 8% at long range, which is the inverse of the crystal's electronic permittivity, and is half way between at 0.4 Å. In our tests DD-RSH-CAM gives Cu₂O its measured gap, but makes those of CuCl, CuBr and CuI 0.5 to 0.8 eV too wide.", "As the Fermi level rises through the gap, the defect's charge goes from +1 to −1. (+1/−1) lies 0.34 eV above the valence-band top and 0.31 eV below the conduction-band bottom. It takes more than one electron at once, but there the charge 0 lies 0.05 eV higher, so near that a negative U isn't shown.", "Counting from the valence-band top, the study from r²SCAN's energies, in HSE06's gap of 0.5 eV, has (+1/−1) at 0.26 eV. That puts (+1/−1) 0.27 eV below HSE06's conduction-band bottom.", "At a charge of +1, it has 2 As at 2.36 to 2.39 Å, 2 Cu at 2.42 to 2.48 Å and 2 Sr at 2.62 Å. At a charge of −1, it has 1 As at 2.24 Å and 2 Cu at 2.40 to 2.70 Å, and one As atom has moved 0.8 Å away from it.", "The remaining notes are on the crystal's structure and ground state.", "In r²SCAN, a gap as narrow as this crystal's is often half the real one, or less."]}, "run_times": {"this_property": ["Our DFT code, r²SCAN DFPT permittivity and Born charges with their ground state (6 atoms, 405 k-points, further k-points of its own for the field's response): 56 s on 16 vCPUs (AMD EPYC).", "Our DFT code, RPA@r²SCAN dielectric matrix at one q-point with its ground state (6 atoms, 4 k-points, 1,201 empty bands, 150 eV screening cutoff): 12 s on 16 vCPUs (AMD EPYC).", "Our DFT code, DD-RSH-CAM single point (6 atoms, 196 k-points): 50 s on 16 vCPUs (AMD EPYC).", "Our DFT code, DD-RSH-CAM's screened stand-in single point with band energies, 2 runs (6 atoms, 196 k-points): 49 s (bands at 1 k-point) and 66 s (bands at 3 k-points) on 16 vCPUs (AMD EPYC).", "Our DFT code, r²SCAN single point (6 atoms, 81 k-points): 6 s on 4 vCPUs (AMD EPYC).", "Our DFT code, HSE06 single point with band energies, 2 runs (6 atoms, 196 k-points): 44 s (bands at 3 k-points) and 57 s (bands at 1 k-point) on 16 vCPUs (AMD EPYC).", "Our DFT code, r²SCAN single point with band energies (6 atoms, 196 k-points, bands at 4 k-points): 8 s on 4 vCPUs (AMD EPYC).", "Our DFT code, r²SCAN DFPT Γ-point phonons, permittivity and Born charges with their ground state (6 atoms, 405 k-points, further k-points of its own for the field's response): 66 s on 16 vCPUs (AMD EPYC).", "pydefect, finite-size charge corrections, 16 runs: 2 to 5 s each on 4 vCPUs, summing to 38 s.", "Our DFT code, DD-RSH-CAM single point of the perfect supercell for the step to the valence-band top (48 atoms, 1 k-point): 48 s on 16 vCPUs (Intel Xeon).", "Our DFT code, DD-RSH-CAM single point with band edges for the step to the valence-band top (6 atoms, 147 k-points): 34 s on 16 vCPUs (Intel Xeon).", "Its runs, timed or not, include those on the perfect crystal, and the semilocal search for the defect's structures."]}}